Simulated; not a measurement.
{"molecule": "Si(OMe)3(OtBu)", "what": "The cross section and rate for the ionisation of (tert-butoxy)trimethoxysilane by electrons, with its polarisability, in the gas", "formula": "C7H18O4Si", "ligands": {"OMe": "methoxo", "OtBu": "tert-butoxo"}, "about": "Each species is calculated as one molecule in vacuum, in its lowest form found. Molecules are chosen to fill series, and some have never been made.", "series": ["The ions of Si(OtBu)X3, in the gas", "The ions of Si(OMe)3X, in the gas", "The ions of Si(OMe)ₙ(OtBu), in the gas"], "method": {"structure": "The lowest form found of the neutral, a singlet, from starts that the learned potential OrbMol-v2 proposed. It was relaxed in ωB97X-D3(BJ), in PySCF.", "cross_section": "The binary-encounter-Bethe (BEB) model of Kim and Rudd (Phys. Rev. A 50, 3954), a formula with no fitted constant, on the binding and kinetic energies of Hartree–Fock orbitals from PySCF 2.15.1. Those are in def2-TZVP. The level with the largest share (92%) of the orbital that ωB97X-D3(BJ)'s ion lacks is moved to ωB97M-V's vertical ionisation energy, as is any that lies above that, and the others keep Hartree–Fock's energies, which are often too deep. The rates depend strongly on those levels, so they're rougher than the peak. It's the total over all the ions that a collision gives, but leaves out excitation followed by autoionisation. Orbitals of like energies are listed together. Atoms beyond Ne have that basis uncontracted, and SBKJC core potentials, after Huo and Kim (Chem. Phys. Lett. 319, 576). Ionisation from those cores is left out.", "on_G₀W₀'s_levels": "The same sum, on ωB97X-D3(BJ)'s orbitals in that basis, with their binding energies from PySCF's G₀W₀ (density-fitted, by analytic continuation), and with no level moved. Each estimates a band of the photoelectron spectrum, without spin–orbit coupling, though beyond about 20 eV a real band often breaks up into satellites. Levels that DFT puts deeper than 40 eV only keep DFT's energies, and are marked so. A level's make-up is Löwdin's, in the free atoms' orbitals.", "dipole_and_polarisability": "ωB97M-V without its VV10 term, in PySCF, with all electrons in x2c-TZVPPall and diffuse functions. The polarisability is the electronic part alone, from the dipole in small static fields."}, "checks_against_measurements": ["On 13 measured peak cross sections of main-group molecules (etchants, CO2 and halides of Si, Ga, Ge and Sn), BEB on Hartree–Fock's levels is off by a mean of 1.54 Å² (20.6%), and it misses the limits that were set beforehand (20% in values, 50% in their differences, and 85% of those with the right sign). Its mean signed error is -9.8%, and its largest is 3.71 Å². Its differences between related molecules are 38% off, and 10 of the 11 that are clearly not zero have the right sign. On those 13, BEB on G₀W₀'s levels is off by 22.7%, and misses the limits too. On 7 more (alcohols, oxides of nitrogen and C2H2), which are too few to judge, the two are off by 12.5% and 20.6%, or 16.1% and 19.5% with a rough value for SiMe4.", "The rates, and the cross sections away from the peak, aren't checked.", "On 240 measured photoelectron bands up to 20 eV, of 50 small closed-shell molecules with no metal (matched in order), G₀W₀ is off by a mean of 0.24 eV (1.6%) and at most 1.0 eV, which passes the limit of 3% that was set beforehand. On 58 measured first bands of closed shells, many with heavy atoms, G₀W₀ is off by a mean of 0.15 eV (1.3%) and at most 0.5 eV, which passes the limit of 3% that was set beforehand. Radicals' aren't checked.", "On 16 measured polarisabilities (of hydrides, halides, three metallocenes and OsO4), ωB97M-V is off by a mean of 0.31 Å³ (3.6%), which passes the limit of 6% that was set beforehand, as do its trends. It had no case like this one, so this counts as unchecked."], "vertical_ionisation_energy_eV": {"ωB97M-V": 10.1, "PBE0-D3(BJ)": 9.6, "r²SCAN-D4": 9.12, "B2GP-PLYP-D3(BJ)": 10.24}, "Hartree–Fock_orbitals_[binding_eV,kinetic_eV,electrons]": [[11.8, 51.1, 2, "moved to the ionisation energy"], [12.1, 51.4, 4], [12.3, 49.3, 2], [12.7, 49.5, 4], [13.0, 45.6, 2], [13.3, 45.3, 2], [13.8, 38.1, 4], [13.9, 28.8, 2], [14.5, 34.0, 2], [15.1, 32.0, 4], [16.2, 40.1, 6], [16.7, 37.1, 4], [17.1, 35.9, 6], [18.0, 40.3, 6], [19.3, 42.6, 2], [21.3, 42.5, 2], [25.1, 40.8, 6], [25.4, 35.6, 4], [28.9, 40.2, 2], [36.3, 70.2, 6], [37.5, 63.8, 2], [306.1, 436.0, 14], [559.0, 794.3, 8]], "BEB_cross_section_Å²": {"12 eV": 0.185, "15 eV": 1.7, "20 eV": 6.7, "30 eV": 15.4, "50 eV": 23.6, "70 eV": 26.0, "100 eV": 26.0, "200 eV": 21.5, "500 eV": 12.9, "1000 eV": 7.92}, "its_peak": {"eV": 84, "Å²": 26.3}, "BEB_rate_coefficient_for_Maxwellian_electrons_m³_per_s": {"kT = 2 eV": {"value": 2.6e-16, "with_the_methods'_highest_and_lowest_ionisation_energies": [2.5e-16, 3.3e-16]}, "kT = 3 eV": {"value": 2.8e-15, "with_the_methods'_highest_and_lowest_ionisation_energies": [2.8e-15, 3.2e-15]}, "kT = 5 eV": {"value": 2.4e-14, "with_the_methods'_highest_and_lowest_ionisation_energies": [2.3e-14, 2.5e-14]}, "kT = 10 eV": {"value": 1.5e-13, "with_the_methods'_highest_and_lowest_ionisation_energies": [1.5e-13, 1.5e-13]}}, "on_G₀W₀'s_levels": {"G₀W₀_levels_[binding_eV,kinetic_eV,electrons,make-up]": [[10.6, 58.4, 4, "71% O 2p"], [11.0, 53.6, 4, "61% O 2p, 22% C 2p"], [11.3, 52.3, 2, "55% O 2p, 24% C 2p"], [11.6, 53.5, 2, "61% O 2p"], [11.9, 47.8, 2, "44% O 2p, 30% C 2p"], [12.2, 48.6, 2, "50% O 2p, 21% H 1s"], [12.7, 38.3, 4, "45% C 2p, 29% H 1s"], [13.1, 29.3, 2, "57% C 2p, 41% H 1s"], [13.6, 35.9, 2, "49% C 2p, 31% H 1s"], [14.1, 31.2, 4, "54% C 2p, 30% H 1s"], [15.1, 36.2, 4, "50% C 2p, 23% H 1s"], [15.1, 41.4, 2, "42% C 2p, 33% O 2p"], [15.4, 39.5, 2, "44% C 2p, 32% O 2p"], [15.6, 33.4, 6, "51% C 2p, 23% O 2p"], [15.8, 35.0, 2, "48% C 2p, 27% O 2p"], [16.3, 38.4, 2, "42% C 2p, 32% O 2p"], [16.6, 40.4, 4, "41% O 2p, 34% C 2p"], [17.6, 42.9, 2, "37% O 2p, 28% C 2p"], [19.2, 43.8, 2, "35% O 2p"], [22.3, 44.0, 4, "38% C 2s, 32% H 1s"], [22.5, 37.5, 6, "44% C 2s, 30% H 1s"], [25.1, 41.9, 2, "53% C 2s"], [30.9, 70.3, 6, "65% O 2s"], [31.9, 62.9, 2, "62% O 2s"], [280.1, 435.5, 14, "99% C 1s", "DFT's"], [522.6, 793.8, 8, "100% O 1s", "DFT's"]], "BEB_cross_section_Å²": {"12 eV": 0.446, "15 eV": 2.83, "20 eV": 9.17, "30 eV": 19.0, "50 eV": 27.7, "70 eV": 30.0, "100 eV": 29.7, "200 eV": 24.1, "500 eV": 14.4, "1000 eV": 8.79}, "its_peak": {"eV": 80, "Å²": 30.2}, "BEB_rate_coefficient_for_Maxwellian_electrons_m³_per_s": {"kT = 2 eV": 4.2e-16, "kT = 3 eV": 4.2e-15, "kT = 5 eV": 3.2e-14, "kT = 10 eV": 1.9e-13}, "agreement": "Its first level, at 10.50 eV, is 4% above ωB97M-V's vertical ionisation energy. Its peak is 15% above that on Hartree–Fock's levels, and its rate at kT = 3 eV is 49% above theirs."}, "in_ωB97M-V": {"dipole_moment_D": 0.45, "mean_polarisability_Å³": 18.5}, "atoms_in_ωB97X-D3(BJ)_Å": "Si 0.000 0.000 0.000; C -0.807 -1.067 2.308; O -0.100 -1.214 1.087; H -0.738 -2.013 2.865; H -0.377 -0.258 2.920; H -1.873 -0.842 2.128; C -2.049 -0.648 -1.573; O -1.428 0.310 -0.729; H -1.434 -0.847 -2.465; H -2.215 -1.601 -1.042; H -3.024 -0.248 -1.892; C 2.353 -0.915 -0.859; O 1.032 -0.496 -1.160; H 2.933 -0.099 -0.393; H 2.848 -1.205 -1.798; H 2.349 -1.779 -0.174; C 1.547 3.380 1.278; C 0.499 2.700 0.399; C -0.890 3.290 0.650; C 0.881 2.807 -1.078; O 0.482 1.319 0.811; H 1.608 4.456 1.050; H 2.537 2.929 1.109; H 1.288 3.259 2.340; H -1.642 2.767 0.042; H -0.907 4.361 0.394; H -1.160 3.180 1.712; H 0.133 2.312 -1.715; H 1.859 2.336 -1.260; H 0.942 3.864 -1.379", "run_times": ["ωB97X-D3(BJ) relaxations of a neutral species, with its vibrations, and its single points in four functionals and with spin–orbit coupling, and its ions at that structure, its Hartree–Fock orbitals and its dipole in small fields, in PySCF (30 atoms): 1,624 s on 16 vCPUs (AMD EPYC).", "ωB97X-D3(BJ) single points of a neutral and its cation, with the neutral's Hartree–Fock orbitals and G0W0 levels, in PySCF (30 atoms): 315 s on 16 vCPUs (AMD EPYC)."]}